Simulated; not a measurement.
{"formula": "YScMg", "space_group": "I4mm", "property": "orbital make-up of the electronic states", "method": {"name": "r²SCAN, with Löwdin's projections of the states", "program": "our DFT code", "known_error": "In our tests on 61 crystals, our DFT code and VASP agreed within 0.05 eV on a centre and 1 point on a share nine times in ten, but another choice of orbitals often changes a share by 10 to 60% of itself, and typically moves a centre by 0.1 eV, or by 0.3 for an early metal's d and 0.7 for a metal's p."}, "notes": ["Our DFT code projects the states on free atoms' orbitals, made orthogonal by Löwdin's method, and our own script averages over energy, so counts and shares are approximate.", "A shell's centre is the mean energy of the middle 80% of its filled states, over all its element's atoms, and its marks are the means around their 10% and 90% points. Its count includes its share of the bonds, so a formally empty shell has one too.", "Energies are from the Fermi level, and states are counted down to −17 eV. A shell may have gaps between its marks, so its centre is a mean and needn't be a level. Weight in a distant band can pull a mark far out, and the centre too.", "Densities of states are of both spins, and are converged to about 5%, except beside narrow peaks and in dips. Those at the Fermi level are averaged over about 0.1 eV, so beside a steep edge they take in its tail.", "The rest of the states lies in shells that aren't named, such as most elements' outer s, or in no orbital, as between the atoms. Most metals' empty p shells aren't projected on, so their neighbours' counts and shares take in part of that weight.", "The d shells of Y and Sc are wide enough to take in part of the neighbours' states, so their weight in the filled states and at the Fermi level can be too high.", "The remaining notes are on the crystal's structure and ground state.", "r²SCAN can give a metal moments that are too large, or that the real one lacks, and can choose the wrong order."], "structure": {"cell": {"a": 3.532, "c": 12.954}, "sites": [["Y", "2a", 0, 0, 0], ["Sc", "2a", 0, 0, 0.3232], ["Mg", "2a", 0, 0, 0.673]], "relaxed_in": "r²SCAN", "starting_structure": "a calculated one from the Alexandria database"}, "values": {"filled_shells": {"Y 4d": {"electrons_per_atom": 2.4, "centre_eV": -0.98, "lower_mark_eV": -2.4, "upper_mark_eV": -0.2}, "Sc 3d": {"electrons_per_atom": 1.9, "centre_eV": -0.81, "lower_mark_eV": -2.1, "upper_mark_eV": -0.2}}, "states_at_the_fermi_level_per_eV_per_atom": 0.72, "mean_states_per_eV_per_atom_in_ranges_from_the_fermi_level": {"−1.5 to 0 eV": 0.98, "−0.3 to 0 eV": 0.97, "0 to 0.3 eV": 0.77, "0 to 1.5 eV": 1.0}, "shares_at_the_fermi_level_percent": {"Y 4d": 36, "Sc 3d": 34, "the rest": 30}, "states_at_the_fermi_level_per_eV_per_atom_of_its_element": {"Y 4d": 0.78, "Sc 3d": 0.75}}, "ground_state": {"method": "r²SCAN", "program": "our DFT code", "energy_above_hull_meV_per_atom": 47, "magnetic_order": "ferromagnetic"}, "notes_on_the_results": {"notes": ["Within 1.5 eV of the Fermi level the density of states, per eV and atom and averaged over about 0.1 eV, is highest (1.75) at the upper end of that range. Within 1.5 eV of the Fermi level it is lowest (0.53) at the lower end of that range."]}, "run_times": {"this_property": ["Our DFT code, r²SCAN single point with density of states (3 atoms, 10×10×10 k-mesh, 19×19×19 k-mesh for the density of states, spin-polarised): 26 s on 16 vCPUs (AMD EPYC)."]}}